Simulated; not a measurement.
{"formula": "NaInBr4", "space_group": "P2_12_12_1", "property": "phonon spectrum", "method": {"name": "harmonic phonons by finite displacements in r²SCAN+rVV10", "program": "The DFT code for the forces and phonopy 4.13 for the interpolation, with our own scripts for the force constants and sums", "known_error": "In our tests of r²SCAN on insulators without moments, the highest optical frequency at Γ, without any longitudinal shift, was typically 1.3% from the measured one (91 crystals) and the entropy at 298 K 1.2% (62), with nine in ten within about 6 and 4%, but one soft polar mode was 30% too low."}, "notes": ["The force constants are from frozen waves at 8 distinct wavevectors, on a superlattice that is at least 13 Å across.", "The LO–TO splitting is from Born charges and ε∞ found by perturbation theory with r²SCAN.", "The optical frequencies at Γ are without the shift of the longitudinal modes.", "The sums over the modes are given whether or not the crystal survives to each temperature, and leave out anharmonicity and thermal expansion.", "An instability between the calculated wavevectors could be missed, as could a weak one to a uniform strain.", "The Debye temperature is that of a Debye spectrum with the same mean frequency, and can lie far from the usual one, which rests on the sound waves.", "The dispersion's lines are in the reciprocal axes of the conventional cell, and run from Γ up to the wave that doubles the primitive cell. A point with * is interpolated, which is least sure for the lowest branches, and can make a real mode imaginary. At ζ = 0 the longitudinal modes have their shift for that direction.", "Wavevectors q are in the reciprocal axes of the conventional cell.", "The remaining notes are on the crystal's structure and ground state.", "The gap of a halide in r²SCAN+rVV10 is typically 25 to 35% too narrow, by our tests."], "structure": {"cell": {"a": 6.72, "b": 10.336, "c": 10.827}, "sites": [["Na", "4a", 0.0565, 0.0328, 0.145], ["In", "4a", 0.0289, 0.7431, 0.7867], ["Br", "4a", 0.1478, 0.5491, 0.9069], ["Br", "4a", 0.1527, 0.7529, 0.2086], ["Br", "4a", 0.1772, 0.9458, 0.8835], ["Br", "4a", 0.1876, 0.7427, 0.576]], "relaxed_in": "r²SCAN+rVV10", "starting_structure": "a measured one from the Crystallography Open Database"}, "values": {"has_imaginary_modes": false, "highest_frequency_cm-1": 249, "optical_frequencies_at_gamma_cm-1": [25, 30, 33, 35, 37, 37, 41, 41, 42, 45, 45, 45, 46, 50, 51, 54, 56, 56, 58, 58, 59, 60, 60, 65, 68, 68, 70, 72, 73, 74, 74, 75, 79, 82, 82, 83, 83, 86, 88, 91, 99, 105, 107, 112, 114, 116, 117, 118, 119, 151, 152, 153, 160, 187, 188, 189, 191, 214, 217, 220, 224, 225, 227, 229, 234, 236, 238, 238, 245], "highest_longitudinal_frequency_at_gamma_cm-1": 249, "frequencies_at_zone_boundary_cm-1": {"q = (0, 1/2, 0)": [18, 18, 19, 19, 31, 31, 34, 34, 38, 38, 39, 39, 44, 44, 47, 47, 52, 52, 56, 56, 58, 58, 60, 60, 61, 61, 66, 66, 69, 69, 72, 72, 74, 74, 76, 76, 79, 79, 85, 85, 89, 89, 94, 94, 105, 105, 113, 113, 117, 117, 123, 123, 153, 153, 163, 163, 188, 188, 189, 189, 218, 218, 221, 221, 226, 226, 234, 234, 237, 237, 245, 245], "q = (0, 0, 1/2)": [18, 18, 20, 20, 30, 30, 34, 34, 39, 39, 42, 42, 44, 44, 46, 46, 49, 49, 52, 52, 58, 58, 60, 60, 63, 63, 67, 67, 68, 68, 72, 72, 74, 74, 75, 75, 83, 83, 84, 84, 90, 90, 93, 93, 108, 108, 116, 116, 118, 118, 122, 122, 152, 152, 157, 157, 187, 187, 190, 190, 215, 215, 224, 224, 229, 229, 231, 231, 238, 238, 245, 245], "q = (0, 1/2, 1/2)": [22, 22, 24, 24, 27, 27, 30, 30, 39, 39, 41, 41, 46, 46, 50, 50, 52, 52, 52, 52, 56, 56, 62, 62, 63, 63, 66, 66, 68, 68, 70, 70, 74, 74, 76, 76, 82, 82, 82, 82, 90, 90, 92, 92, 109, 109, 111, 111, 120, 120, 122, 122, 154, 154, 158, 158, 188, 188, 189, 189, 218, 218, 222, 222, 226, 226, 231, 231, 239, 239, 245, 245], "q = (1/2, 0, 0)": [24, 24, 27, 27, 36, 36, 37, 37, 40, 40, 42, 42, 45, 45, 46, 46, 48, 48, 50, 50, 54, 54, 56, 56, 61, 61, 67, 67, 68, 68, 69, 69, 70, 70, 75, 75, 81, 81, 86, 86, 92, 92, 96, 96, 104, 104, 113, 113, 116, 116, 127, 127, 156, 156, 158, 158, 189, 189, 191, 191, 216, 216, 224, 224, 228, 228, 236, 236, 241, 241, 243, 243], "q = (1/2, 1/2, 0)": [26, 26, 31, 31, 36, 36, 36, 36, 40, 40, 40, 40, 44, 44, 47, 47, 49, 49, 52, 52, 52, 52, 58, 58, 60, 60, 62, 62, 70, 70, 74, 74, 75, 75, 77, 77, 78, 78, 80, 80, 90, 90, 94, 94, 104, 104, 113, 113, 121, 121, 122, 122, 156, 156, 158, 158, 190, 190, 190, 190, 218, 218, 222, 222, 232, 232, 232, 232, 240, 240, 244, 244], "q = (1/2, 0, 1/2)": [26, 26, 29, 29, 36, 36, 36, 36, 39, 39, 44, 44, 45, 45, 48, 48, 48, 48, 52, 52, 52, 52, 55, 55, 61, 61, 62, 62, 68, 68, 69, 69, 72, 72, 77, 77, 83, 83, 87, 87, 88, 88, 94, 94, 109, 109, 111, 111, 117, 117, 125, 125, 156, 156, 158, 158, 190, 190, 191, 191, 217, 217, 224, 224, 228, 228, 234, 234, 241, 241, 244, 244], "q = (1/2, 1/2, 1/2)": [29, 29, 29, 29, 36, 36, 36, 36, 40, 40, 40, 40, 44, 44, 44, 44, 51, 51, 51, 51, 56, 56, 56, 56, 59, 59, 59, 59, 72, 72, 72, 72, 76, 76, 76, 76, 81, 81, 81, 81, 91, 91, 91, 91, 109, 109, 109, 109, 122, 122, 122, 122, 157, 157, 157, 157, 190, 190, 190, 190, 220, 220, 220, 220, 232, 232, 232, 232, 242, 242, 242, 242]}, "dispersion_cm-1": {"(ζ, 0, 0)": {"ζ = 0": [0, 0, 0, 25, 30, 33, 35, 37, 38, 41, 41, 42, 45, 45, 45, 46, 50, 51, 54, 56, 57, 58, 58, 59, 60, 60, 65, 68, 68, 72, 73, 73, 74, 74, 75, 79, 82, 83, 83, 84, 86, 88, 91, 99, 105, 107, 112, 114, 117, 117, 119, 133, 151, 152, 153, 167, 187, 188, 189, 191, 214, 217, 220, 224, 225, 227, 234, 236, 238, 238, 242, 249], "ζ = 1/4*": [15, 16, 28, 30, 32, 34, 36, 36, 38, 39, 41, 43, 44, 46, 46, 47, 48, 50, 50, 51, 55, 55, 56, 58, 58, 62, 65, 65, 68, 69, 69, 73, 73, 74, 76, 77, 82, 83, 84, 86, 89, 91, 92, 97, 105, 107, 112, 114, 115, 116, 122, 131, 154, 154, 155, 163, 188, 189, 190, 191, 215, 216, 222, 225, 226, 228, 235, 238, 238, 240, 241, 247], "ζ = 1/2": [24, 24, 27, 27, 36, 36, 37, 37, 40, 40, 42, 42, 45, 45, 46, 46, 48, 48, 50, 50, 54, 54, 56, 56, 61, 61, 67, 67, 68, 68, 69, 69, 70, 70, 75, 75, 81, 81, 86, 86, 92, 92, 96, 96, 104, 104, 113, 113, 116, 116, 127, 127, 156, 156, 158, 158, 189, 189, 191, 191, 216, 216, 224, 224, 228, 228, 236, 236, 241, 241, 243, 243]}, "(0, ζ, 0)": {"ζ = 0": [0, 0, 0, 25, 30, 33, 35, 37, 37, 41, 42, 45, 45, 45, 46, 47, 50, 51, 54, 56, 56, 58, 58, 59, 60, 60, 65, 68, 69, 70, 72, 73, 74, 75, 75, 79, 83, 83, 83, 83, 87, 88, 91, 99, 105, 107, 112, 114, 117, 118, 119, 125, 151, 153, 160, 165, 187, 188, 189, 191, 214, 219, 220, 224, 225, 229, 233, 234, 238, 238, 245, 245], "ζ = 1/4*": [10, 10, 18, 23, 26, 32, 34, 36, 38, 38, 41, 43, 45, 45, 46, 50, 50, 54, 55, 55, 56, 57, 58, 59, 60, 62, 66, 66, 69, 70, 72, 73, 73, 74, 77, 78, 81, 81, 84, 84, 87, 90, 90, 98, 105, 106, 113, 114, 117, 117, 121, 125, 152, 153, 161, 165, 187, 188, 189, 190, 215, 219, 220, 223, 225, 228, 233, 234, 237, 238, 245, 245], "ζ = 1/2": [18, 18, 19, 19, 31, 31, 34, 34, 38, 38, 39, 39, 44, 44, 47, 47, 52, 52, 56, 56, 58, 58, 60, 60, 61, 61, 66, 66, 69, 69, 72, 72, 74, 74, 76, 76, 79, 79, 85, 85, 89, 89, 94, 94, 105, 105, 113, 113, 117, 117, 123, 123, 153, 153, 163, 163, 188, 188, 189, 189, 218, 218, 221, 221, 226, 226, 234, 234, 237, 237, 245, 245]}, "(0, 0, ζ)": {"ζ = 0": [0, 0, 0, 25, 30, 33, 35, 37, 37, 41, 41, 42, 45, 45, 45, 46, 50, 53, 54, 56, 56, 58, 59, 59, 60, 61, 65, 68, 68, 70, 73, 73, 73, 74, 75, 79, 82, 83, 83, 84, 86, 88, 92, 99, 105, 112, 114, 117, 117, 117, 118, 126, 151, 152, 154, 160, 187, 188, 189, 191, 214, 217, 224, 225, 227, 229, 230, 234, 236, 238, 245, 246], "ζ = 1/4*": [10, 10, 16, 24, 28, 31, 34, 36, 38, 41, 42, 43, 44, 45, 46, 46, 49, 50, 54, 54, 56, 58, 59, 60, 61, 63, 66, 68, 68, 68, 72, 72, 74, 74, 75, 77, 82, 83, 84, 84, 87, 90, 92, 97, 105, 110, 116, 116, 117, 117, 118, 125, 151, 152, 155, 159, 187, 188, 189, 190, 214, 216, 224, 225, 227, 229, 229, 233, 237, 238, 245, 246], "ζ = 1/2": [18, 18, 20, 20, 30, 30, 34, 34, 39, 39, 42, 42, 44, 44, 46, 46, 49, 49, 52, 52, 58, 58, 60, 60, 63, 63, 67, 67, 68, 68, 72, 72, 74, 74, 75, 75, 83, 83, 84, 84, 90, 90, 93, 93, 108, 108, 116, 116, 118, 118, 122, 122, 152, 152, 157, 157, 187, 187, 190, 190, 215, 215, 224, 224, 229, 229, 231, 231, 238, 238, 245, 245]}}, "density_of_states": {"bin_width_cm-1": 20, "percent_of_modes": [1, 13, 20, 16, 11, 8, 3, 5, 1, 6, 3, 10, 4]}, "mean_frequency_cm-1": 106, "mean_frequency_by_element_cm-1": {"Na": 114, "In": 131, "Br": 97}, "debye_temperature_of_the_mean_frequency_K": 203, "widest_gap_cm-1": 23, "branch_groups": [{"branches": 52, "range_cm-1": [0, 133], "kinetic_energy_percent": {"Br": 71, "Na": 16, "In": 13}}, {"branches": 4, "range_cm-1": [151, 167], "kinetic_energy_percent": {"Na": 84, "Br": 15}}, {"branches": 4, "range_cm-1": [187, 191], "kinetic_energy_percent": {"Br": 98}}, {"branches": 12, "range_cm-1": [214, 249], "kinetic_energy_percent": {"Br": 54, "In": 45}}], "zero_point_energy_meV_per_atom": 19.7, "vibrational_free_energy_meV_per_atom": {"50 K": 17, "100 K": 8, "200 K": -24, "298 K": -68, "600 K": -247, "1000 K": -544}, "vibrational_entropy_J_per_K_mol_atoms": {"50 K": 11.1, "100 K": 23.0, "200 K": 38.2, "298 K": 47.7, "600 K": 64.8, "1000 K": 77.5}, "isochoric_heat_capacity_J_per_K_mol_atoms": {"50 K": 14.0, "100 K": 20.0, "200 K": 23.4, "298 K": 24.2, "600 K": 24.8, "1000 K": 24.9}, "isochoric_specific_heat_at_298_K_J_per_g_K": 0.317, "mean_on_site_force_constant_N_per_m": {"Na": 20, "In": 174, "Br": 66}, "rms_displacement_along_one_axis_at_298_K_Å": {"Na": 0.228, "In": 0.163, "Br": 0.183}, "rms_displacement_along_one_axis_at_0_K_Å": {"Na": 0.089, "In": 0.047, "Br": 0.058}, "rms_displacement_by_axis_at_298_K_Å": {"Na": {"a": 0.21, "b": 0.21, "c": 0.259}, "In": {"a": 0.15, "b": 0.169, "c": 0.171}, "Br": {"a": 0.178, "b": 0.183, "c": 0.188}}}, "ground_state": {"method": "r²SCAN+rVV10", "program": "dft", "energy_above_hull_meV_per_atom": 35, "magnetic_order": "none"}, "notes_on_the_results": {"notes": ["The zone's boundary is listed only where a wave doubles the cell. The softest mode there has 71% of its kinetic energy on Br and 24% on In."]}, "run_times": {"this_property": ["r²SCAN+rVV10 single point, 166 runs: from 10 s (24 atoms, 32 k-points) to 84 s (48 atoms, 16 k-points) on 16 vCPUs (AMD EPYC), summing to 78 min.", "r²SCAN DFPT permittivity and Born charges with their ground state (24 atoms, 16 k-points, further k-points of its own for the field's response): 29 s on 16 vCPUs (AMD EPYC).", "phonopy, phonon spectrum and thermal properties from given force constants (24 atoms): 4 s on 4 vCPUs (AMD EPYC).", "phonopy, phonon density of states from given force constants (24 atoms): 2 s on 4 vCPUs (AMD EPYC).", "phonopy, phonon dispersion from given force constants (24 atoms): 1 s on 4 vCPUs (AMD EPYC).", "Together these used 21 vCPU-hours."]}}